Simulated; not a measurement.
{"formula": "Cu2SiSe3", "space_group": "Cc", "property": "shifts of the vibrations at Γ with pressure", "method": {"name": "harmonic modes at Γ, from force constants by perturbation theory in r²SCAN, in cells with 2% less and more volume, with the shape and atoms relaxed", "program": "The DFT code, with our own scripts for the modes and their slopes", "known_error": "In our tests on 14 insulators without moments, half of 62 measured slopes, all under 10 cm⁻¹ per GPa, were met within 0.4, and nine in ten within 1.1."}, "notes": ["A Grüneisen parameter is −d ln ν/d ln V, and a slope is that times the frequency over the bulk modulus, both at zero pressure and 0 K.", "In our tests, two codes' Grüneisen parameters differed by up to 0.15 for lines above 170 cm⁻¹, and mostly by up to 0.4 for those from 90 to 150, and none under 90 was compared. For a line near 90 cm⁻¹ that pressure softens fast, they were −5.9 and −4.4.", "Polar modes are taken at their transverse frequencies.", "The cell's angles change too, so the axes' changes needn't add up to the volume's.", "The remaining notes are on the crystal's structure and ground state.", "r²SCAN puts Cu's and Ag's filled d levels too high, so such a compound's gap is typically 0.6 to 1.1 eV too narrow, and can close."], "values": {"highest_mode_slope_cm-1_per_GPa": 6.1, "highest_mode_gruneisen_parameter": 1.03, "least_gruneisen_parameter_of_modes_from_50_cm-1": -1.0, "modes": [{"frequency_cm-1": 53, "symmetry": "A″", "allowed_in": "Raman and infrared", "gruneisen_parameter": -0.5, "slope_cm-1_per_GPa": -0.4, "kinetic_energy_and_motion": "Cu 57%, Se 41%"}, {"frequency_cm-1": 54, "symmetry": "A′", "allowed_in": "Raman and infrared", "gruneisen_parameter": -0.7, "slope_cm-1_per_GPa": -0.5, "kinetic_energy_and_motion": "Cu 57%, Se 42%"}, {"frequency_cm-1": 56, "symmetry": "A′", "allowed_in": "Raman and infrared", "gruneisen_parameter": -1.0, "slope_cm-1_per_GPa": -0.8, "kinetic_energy_and_motion": "Cu 53%, Se 44%"}, {"frequency_cm-1": 65, "symmetry": "A″", "allowed_in": "Raman and infrared", "gruneisen_parameter": -0.6, "slope_cm-1_per_GPa": -0.6, "kinetic_energy_and_motion": "Cu 57%, Se 42%"}, {"frequency_cm-1": 78, "symmetry": "A″", "allowed_in": "Raman and infrared", "gruneisen_parameter": 0.8, "slope_cm-1_per_GPa": 0.8, "kinetic_energy_and_motion": "Cu 67%, Se 29%"}, {"frequency_cm-1": 80, "symmetry": "A′", "allowed_in": "Raman and infrared", "gruneisen_parameter": 0.1, "slope_cm-1_per_GPa": 0.1, "kinetic_energy_and_motion": "Cu 57%, Se 38%"}, {"frequency_cm-1": 91, "symmetry": "A′", "allowed_in": "Raman and infrared", "gruneisen_parameter": 1.2, "slope_cm-1_per_GPa": 1.6, "kinetic_energy_and_motion": "Cu 58%, Se 35%"}, {"frequency_cm-1": 98, "symmetry": "A″", "allowed_in": "Raman and infrared", "gruneisen_parameter": 1.0, "slope_cm-1_per_GPa": 1.3, "kinetic_energy_and_motion": "Cu 57%, Se 36%"}, {"frequency_cm-1": 102, "symmetry": "A″", "allowed_in": "Raman and infrared", "gruneisen_parameter": 0.3, "slope_cm-1_per_GPa": 0.5, "kinetic_energy_and_motion": "Se 46%, Cu 44%"}, {"frequency_cm-1": 116, "symmetry": "A′", "allowed_in": "Raman and infrared", "gruneisen_parameter": 0.8, "slope_cm-1_per_GPa": 1.4, "kinetic_energy_and_motion": "Se 51%, Cu 35%"}, {"frequency_cm-1": 138, "symmetry": "A′", "allowed_in": "Raman and infrared", "gruneisen_parameter": 2.9, "slope_cm-1_per_GPa": 5.5, "kinetic_energy_and_motion": "Cu 67%, Se 30%; stretches Cu–Se"}, {"frequency_cm-1": 147, "symmetry": "A″", "allowed_in": "Raman and infrared", "gruneisen_parameter": 2.5, "slope_cm-1_per_GPa": 5.1, "kinetic_energy_and_motion": "Cu 63%, Se 34%; stretches Cu–Se"}, {"frequency_cm-1": 151, "symmetry": "A″", "allowed_in": "Raman and infrared", "gruneisen_parameter": 1.8, "slope_cm-1_per_GPa": 3.8, "kinetic_energy_and_motion": "Cu 59%, Se 37%; stretches Cu–Se"}, {"frequency_cm-1": 159, "symmetry": "A′", "allowed_in": "Raman and infrared", "gruneisen_parameter": 2.0, "slope_cm-1_per_GPa": 4.4, "kinetic_energy_and_motion": "Cu 48%, Se 45%; stretches Cu–Se"}, {"frequency_cm-1": 162, "symmetry": "A″", "allowed_in": "Raman and infrared", "gruneisen_parameter": 2.3, "slope_cm-1_per_GPa": 5.3, "kinetic_energy_and_motion": "Se 70%, Cu 27%; stretches Cu–Se"}, {"frequency_cm-1": 168, "symmetry": "A′", "allowed_in": "Raman and infrared", "gruneisen_parameter": 2.4, "slope_cm-1_per_GPa": 5.5, "kinetic_energy_and_motion": "Se 85%; stretches Cu–Se"}, {"frequency_cm-1": 174, "symmetry": "A″", "allowed_in": "Raman and infrared", "gruneisen_parameter": 2.18, "slope_cm-1_per_GPa": 5.3, "kinetic_energy_and_motion": "Se 71%, Cu 27%; stretches Cu–Se"}, {"frequency_cm-1": 187, "symmetry": "A″", "allowed_in": "Raman and infrared", "gruneisen_parameter": 2.12, "slope_cm-1_per_GPa": 5.5, "kinetic_energy_and_motion": "Se 74%, Cu 25%; stretches Cu–Se"}, {"frequency_cm-1": 188, "symmetry": "A′", "allowed_in": "Raman and infrared", "gruneisen_parameter": 2.02, "slope_cm-1_per_GPa": 5.3, "kinetic_energy_and_motion": "Se 71%, Cu 28%; stretches Cu–Se"}, {"frequency_cm-1": 195, "symmetry": "A′", "allowed_in": "Raman and infrared", "gruneisen_parameter": 2.13, "slope_cm-1_per_GPa": 5.8, "kinetic_energy_and_motion": "Se 59%, Cu 40%; stretches Cu–Se"}, {"frequency_cm-1": 198, "symmetry": "A′", "allowed_in": "Raman and infrared", "gruneisen_parameter": 2.09, "slope_cm-1_per_GPa": 5.7, "kinetic_energy_and_motion": "Se 70%, Cu 29%; stretches Cu–Se"}, {"frequency_cm-1": 200, "symmetry": "A″", "allowed_in": "Raman and infrared", "gruneisen_parameter": 1.5, "slope_cm-1_per_GPa": 4.2, "kinetic_energy_and_motion": "Se 86%; stretches Cu–Se"}, {"frequency_cm-1": 205, "symmetry": "A″", "allowed_in": "Raman and infrared", "gruneisen_parameter": 1.92, "slope_cm-1_per_GPa": 5.5, "kinetic_energy_and_motion": "Se 86%"}, {"frequency_cm-1": 206, "symmetry": "A′", "allowed_in": "Raman and infrared", "gruneisen_parameter": 1.54, "slope_cm-1_per_GPa": 4.4, "kinetic_energy_and_motion": "Se 85%; stretches Cu–Se"}, {"frequency_cm-1": 209, "symmetry": "A″", "allowed_in": "Raman and infrared", "gruneisen_parameter": 2.08, "slope_cm-1_per_GPa": 6.0, "kinetic_energy_and_motion": "Se 65%, Cu 35%; stretches Cu–Se"}, {"frequency_cm-1": 212, "symmetry": "A″", "allowed_in": "Raman and infrared", "gruneisen_parameter": 1.8, "slope_cm-1_per_GPa": 5.3, "kinetic_energy_and_motion": "Se 75%, Cu 24%; stretches Cu–Se"}, {"frequency_cm-1": 214, "symmetry": "A′", "allowed_in": "Raman and infrared", "gruneisen_parameter": 1.94, "slope_cm-1_per_GPa": 5.8, "kinetic_energy_and_motion": "Se 66%, Cu 33%; stretches Cu–Se"}, {"frequency_cm-1": 289, "symmetry": "A′", "allowed_in": "Raman and infrared", "gruneisen_parameter": 1.84, "slope_cm-1_per_GPa": 7.4, "kinetic_energy_and_motion": "Si 76%, Se 24%; stretches Si–Se"}, {"frequency_cm-1": 344, "symmetry": "A″", "allowed_in": "Raman and infrared", "gruneisen_parameter": 1.23, "slope_cm-1_per_GPa": 5.9, "kinetic_energy_and_motion": "Si 87%; stretches Si–Se"}, {"frequency_cm-1": 366, "symmetry": "A″", "allowed_in": "Raman and infrared", "gruneisen_parameter": 1.16, "slope_cm-1_per_GPa": 5.9, "kinetic_energy_and_motion": "Si 82%, Se 18%; stretches Si–Se"}, {"frequency_cm-1": 387, "symmetry": "A′", "allowed_in": "Raman and infrared", "gruneisen_parameter": 1.07, "slope_cm-1_per_GPa": 5.8, "kinetic_energy_and_motion": "Si 83%, Se 17%; stretches Si–Se"}, {"frequency_cm-1": 429, "symmetry": "A″", "allowed_in": "Raman and infrared", "gruneisen_parameter": 1.02, "slope_cm-1_per_GPa": 6.1, "kinetic_energy_and_motion": "Si 83%, Se 17%; stretches Si–Se"}, {"frequency_cm-1": 429, "symmetry": "A′", "allowed_in": "Raman and infrared", "gruneisen_parameter": 1.03, "slope_cm-1_per_GPa": 6.1, "kinetic_energy_and_motion": "Si 83%, Se 17%; stretches Si–Se"}], "bulk_modulus_GPa": 72, "percent_change_of_axes_for_1_percent_of_volume": {"a": 0.34, "b": 0.31, "c": 0.34}}, "structure": {"cell": {"a": 6.676, "b": 11.727, "c": 6.681, "beta": 108.48}, "sites": [["Cu", "4a", 0, 0.0867, 0], ["Cu", "4a", 0.0088, 0.2548, 0.5013], ["Si", "4a", 0.0262, 0.4151, 0.0227], ["Se", "4a", 0.3828, 0.4152, 0.1217], ["Se", "4a", 0.3876, 0.0786, 0.143], ["Se", "4a", 0.3875, 0.2418, 0.6251]], "relaxed_in": "r²SCAN", "starting_structure": "a calculated one from the Materials Project"}, "ground_state": {"method": "r²SCAN", "program": "dft", "energy_above_hull_meV_per_atom": 19, "magnetic_order": "none"}, "notes_on_the_results": {"notes": ["A separate calculation of its harmonic spectrum, by frozen waves, found no imaginary mode at its own wavevectors."]}, "run_times": {"this_property": ["r²SCAN relaxation in a fixed cell, 7 runs (12 atoms, 180 k-points): from 19 s (3 steps) to 43 s (5 steps) on 16 vCPUs, summing to 3.5 min.", "r²SCAN DFPT Γ-point phonons with their ground state, 4 runs (12 atoms): from 87 s (180 k-points) to 5.7 min (600 k-points) on 16 vCPUs (AMD EPYC), summing to 16 min.", "Together these used 5.1 vCPU-hours."]}}